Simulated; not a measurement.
{"what": "Modifying a surface, as before an etch: H replaced by Br, on diamond(111), with one H on each top C atom", "coverage": "8 exchanges in the cell, which is 9.1 per nm², or 1/2 for each (1×1) cell of the unreconstructed face", "series": "The coverage changes, through 1, 4, 8, 12 and 16 in the cell.", "method": "Plane-wave PAW DFT in our DFT code, with a smooth cutoff centred on 570 eV, a Γ-centred 3×3 mesh, a dipole correction, and Gaussian smearing of 0.02 eV, extrapolated to zero. Slabs and gases were relaxed in r²SCAN+rVV10. RPBE, rev-vdW-DF2 and HSE06 are single points on the r²SCAN+rVV10 structures and lattice, and of those only rev-vdW-DF2 has dispersion. The cell keeps the untreated lattice, so a modified layer can be strained. Energies have no zero-point, thermal or spin–orbit terms, and none is a barrier. Each slab's energy had a search for lower electronic states, spin-polarised ones included (a lighter one in HSE06). Each gas is the lowest of a few shapes, in each functional's own lowest spin, which needn't be the measured ground state.", "starting_surface": "C₉₆H₃₂, over 87.7 Å². The slab was cut from the bulk crystal, with 3 bilayers and an H-capped back. The lowest bilayer and its H are held.", "search": "Basin hopping with short anneals, on the learned potentials PET-MAD-XS and PET-MAD-S (1.6), which have no spin, tried 15,359 structures, with the added atoms on the surface, in its bonds and beneath it. The lowest structures at a lower coverage (repeated at other sites), at a neighbouring coverage (after a further search) and with other added elements were also tried here, first on a learned potential. The surface's own atoms could move, but none was added or lost beyond the exchange, which fixes only the net composition. A structure didn't count if a molecule had come off (but for a hydride that hydrogen bonds hold), if two like added atoms had bonded, if one lay among the held atoms, or if it stood over 6 Å above the starting top. DFT calculated 16 of them and relaxed 7, with PET-MAD-S choosing the optimiser's steps. DFT ranked them without spin, apart from the few that had a search for lower states, and then tried 2 of the others again with spin. The lowest in this cell needn't be the real surface's form, nor one that it can reach.", "known_errors": "This kind's check against measurements passed for structures, and missed for energies and levels. In r²SCAN+rVV10, 25 bond lengths of adatoms on metals, Si and Ge were off by a mean 1.3% (0.03 Å), and the commonest site was right in all 30 layers, though for I on Ni(100) the lowest structure was a rebuilt one, and not the measured overlayer. It overbound H, O, Cl and I on metals by a mean 12% of the bond to the free atom (0.41 eV in 14 cases, against a mark of 8%), and by 28% in the four with a halogen. On those 14, rev-vdW-DF2 erred by 12% and RPBE by 5%. They take the lowest calculated coverage, which can be below the measured one. In r²SCAN+rVV10, eight changes of a work function, ionisation energy or electron affinity were off by a mean 38% (0.51 eV, against a mark of 25%), and 11 of 12 measured signs were right. The largest error was 87% (2.6 eV), for O on diamond, where the search found a rebuilt layer that the real surface needn't have. No binding energy was checked on a semiconductor. Against nine measured enthalpies of reactions among main-group gases, the bare electronic energies were off by a mean 2% (0.16 eV) in r²SCAN+rVV10, 8% in RPBE, 5% in rev-vdW-DF2 and 2% in HSE06. Against four of tungsten's fluorides, which also lack spin–orbit coupling, r²SCAN+rVV10 overbound by a mean 7% (0.9 eV). Removal energies haven't been checked against measurements, and aren't etch rates. They can jump by several eV between coverages, with how well the hole heals. Of about 1,600 whose remaining atoms another calculation also reached, a fifth were over 10% lower with the rest in its lowest known form. RPBE's removal energies can be far below the others'. In one test each on Si, TiN and HfO₂, relaxing the slabs in RPBE at its own volume raised them by 1, 5 and 19% (up to 0.65 eV), which closed under a fifth of that difference. A second search, twice as hard and from another seed, ended over 0.05 eV a cell above or below the first in 3 of 78 plain overlayers, and in 33 of 76 rebuilt layers. Those 33 differed by a median 3% of the mean reaction energy (0.04 eV), and four by over 10%. On the same structures and one k-point, VASP differed from our DFT code by a mean 0.7% in both 173 reaction energies (0.01 eV) and 100 removal energies (0.03 eV).", "lowest_structure_in_r²SCAN+rVV10": "The added atoms lie on the surface, and break none of its back bonds. Formed, and still on the surface: 1 HBr.", "reaction_energies_eV (negative is downhill)": [{"reaction": "H(surface) + HBr(g) → Br(surface) + H₂(g)", "mean_from_the_starting_surface": {"r²SCAN+rVV10": 1.38, "RPBE": 1.83, "rev-vdW-DF2": 1.33, "HSE06": 1.77}, "methods_on_its_sign": "they agree", "mean_from_4_to_8_in_the_cell": {"r²SCAN+rVV10": 2.18, "RPBE": 2.62, "rev-vdW-DF2": 2.13, "HSE06": 2.59}}, {"reaction": "H(surface) + 1/2 Br₂(g) → Br(surface) + 1/2 H₂(g)", "mean_from_the_starting_surface": {"r²SCAN+rVV10": 0.86, "RPBE": 1.35, "rev-vdW-DF2": 0.89, "HSE06": 1.23}, "methods_on_its_sign": "they agree"}], "taking_off_an_atom": {"about": "The energy to take one atom of the surface into the gas, alone or with ligands from within 5 Å. PET-MAD-S ranked up to 12 unlike atoms that have enough within that reach, mostly with only their own and the nearest others, and DFT relaxed what the easiest of those left behind. That had no further search, so each value is an upper bound on its reaction's energy in this cell. A lone atom was taken from a modified site. Bonds and moves are net changes, since a like atom can drop into the hole. Only these products were tried.", "from_this_surface": [{"leaves_as": "CBr(g)", "its_unpaired_electrons_in_r²SCAN+rVV10": 1, "energy_eV": {"r²SCAN+rVV10": 8.92, "RPBE": 7.17, "rev-vdW-DF2": 8.61, "HSE06": 8.82}, "methods_on_the_sign": "they agree", "bonds_cut": {"C–C": 3}, "its_ligands": "It had 1 of its 1 ligand already. For this product no atom was tried with its neighbours' ligands, which could cost less.", "atoms_tried": 6, "largest_move_of_the_rest_Å": 0.26, "doubts": ["Some of these results are doubtful; see the notes after them."], "notes_on_the_results": {"doubts": ["In RPBE the program warned of: unconfirmed state.", "In rev-vdW-DF2 the program warned of: unconfirmed state."]}}, {"leaves_as": "CBr₂(g)", "its_unpaired_electrons_in_r²SCAN+rVV10": 0, "energy_eV": {"r²SCAN+rVV10": 7.94, "RPBE": 5.49, "rev-vdW-DF2": 7.41, "HSE06": 7.59}, "methods_on_the_sign": "they agree", "bonds_cut": {"C–C": 3, "Br–H": 1, "C–Br": 1}, "net_bonds_gained_by_the_rest": {"Br–H": 1, "C–Br": -1}, "its_ligands": "It had none of its 2 ligands, and took 2 from other atoms.", "atoms_tried": 12, "largest_move_of_the_rest_Å": 1.79, "doubts": ["Some of these results are doubtful; see the notes after them."], "notes_on_the_results": {"doubts": ["In RPBE the program warned of: unconfirmed state.", "In rev-vdW-DF2 the program warned of: unconfirmed state."]}}, {"leaves_as": "CBr₄(g)", "its_unpaired_electrons_in_r²SCAN+rVV10": 0, "energy_eV": {"r²SCAN+rVV10": 5.45, "RPBE": 2.65, "rev-vdW-DF2": 5.16, "HSE06": 4.58}, "methods_on_the_sign": "they agree", "bonds_cut": {"C–C": 3, "Br–H": 1, "C–Br": 2}, "net_bonds_gained_by_the_rest": {"C–H": 1}, "its_ligands": "It had 1 of its 4 ligands, and took 3 from other atoms.", "atoms_tried": 12, "largest_move_of_the_rest_Å": 2.54, "doubts": ["Some of these results are doubtful; see the notes after them."], "notes_on_the_results": {"doubts": ["In r²SCAN+rVV10 the program warned of: unconfirmed state.", "In RPBE the program warned of: unconfirmed state.", "In rev-vdW-DF2 the program warned of: unconfirmed state."]}}], "from_the_starting_surface": [{"leaves_as": "CH(g)", "its_unpaired_electrons_in_r²SCAN+rVV10": 1, "energy_eV": {"r²SCAN+rVV10": 11.48, "RPBE": 10.68, "rev-vdW-DF2": 11.51, "HSE06": 11.79}, "methods_on_the_sign": "they agree", "bonds_cut": {"C–C": 3}, "its_ligands": "It had 1 of its 1 ligand already. For this product no atom was tried with its neighbours' ligands, which could cost less.", "atoms_tried": 1, "largest_move_of_the_rest_Å": 0.11}]}, "the_modified_layer": {"about": "All in r²SCAN+rVV10, as means over each group. For the surface's own atoms, two numbers are the values before and after the modification. Bonds are judged by distance. A back bond joins two of the starting surface's atoms, other than H and terminal groups, and counts as broken once it's 25% longer or another atom has gone into it. ICOHP (more negative for a stronger covalent bond, and not a bond energy) and the bond order ICOBI come from our DFT code's own, still provisional projection, and compare only between bonds of the same elements. Bader's charges are left out where their basins are in doubt. Löwdin's depend on the projection, and show only trends.", "added_atoms": [{"atoms": "7 Br, bonded to 1 C", "height_over_those_Å": 2.0, "Bader_charge_e": -0.12, "Löwdin_charge_e": -0.01, "Br–C": {"length_Å": 2.031, "ICOHP_eV": -5.6, "ICOBI": 0.88}}, {"atoms": "1 Br, bonded to 1 H", "height_over_those_Å": 1.4, "Bader_charge_e": -0.17, "Löwdin_charge_e": -0.14, "Br–H": {"length_Å": 1.43, "ICOHP_eV": -6.91, "ICOBI": 0.91}}], "lowest_and_highest_added_atom_over_the_starting_top_Å": [0.88, 3.9], "mean_distance_to_the_nearest_like_added_atom_Å": {"Br": 3.33}, "the_surface's_atoms": [{"atoms": "7 C, bonded to 1 Br of the added atoms", "rise_Å": 0.03, "Bader_charge_e": [0.02, -0.01], "change_of_Löwdin_charge_e": 0.15, "back_bonds_an_atom": {"before": 3.0, "kept": 3.0}, "kept_back_bonds": {"to": "C", "length_Å": [1.532, 1.535], "ICOHP_eV": [-10.78, -10.92], "ICOBI": [0.967, 0.968]}}], "broken_back_bonds_in_the_cell": 0, "held_by_hydrogen_bonds_alone": {"HBr": 1}, "the_cell's_net_and_summed_absolute_moments_μB": {"after": [-0.0, 1.6]}}, "levels_eV": {"about": "The edges are the highest filled and lowest empty levels on the mesh, from the vacuum over the top face. The whole slab's are often states of its untreated back, so the upper half's take only levels with a third or more of their weight above about the starting slab's middle, and can jump by 1 eV or more as a level crosses that share. They are a thin slab's, which may be surface states, and aren't the bulk's ionisation energy or electron affinity.", "edges": {"r²SCAN+rVV10": {"before": {"whole_slab": [-3.81, -0.7], "upper_half": [-3.81, -0.7]}, "after": {"whole_slab": [-5.83, -3.54], "upper_half": [-5.83, -3.54]}}, "HSE06": {"before": {"whole_slab": [-4.24, -0.72], "upper_half": [-4.24, -0.72]}, "after": {"whole_slab": [-6.23, -3.31], "upper_half": [-6.23, -3.21]}}}, "rise_of_the_vacuum_level_over_the_held_atoms'_potential": {"r²SCAN+rVV10": 2.58, "RPBE": 2.45, "rev-vdW-DF2": 2.34, "HSE06": 2.61}}, "other_structures": {"others_that_r²SCAN+rVV10_relaxed_to_within_0.01_to_0.2_eV_a_cell": 0}, "structure": {"about": "Relaxed in r²SCAN+rVV10, in Cartesian Å, and without its 48 deepest atoms.", "cell": [[10.062, 0.0, 0.0], [-5.031, 8.714, 0.0], [0.0, 0.0, 26.0]], "added": ["Br 4.86 7.25 12.71", "Br 2.48 3.27 9.76", "Br 4.07 0.52 9.76", "Br -0.93 5.27 9.75", "Br 5.96 5.32 9.73", "Br 7.59 2.49 9.73", "Br 0.79 0.46 9.70", "Br 2.51 7.27 9.69"], "others": ["H 4.55 7.19 11.31", "H 5.00 2.89 8.82", "H -2.52 7.29 8.81", "H 0.03 2.89 8.81", "H 3.76 5.12 8.75", "H 6.32 0.69 8.75", "H 1.26 5.12 8.75", "H 0.04 7.25 8.75", "C 2.51 2.94 7.75", "C 3.80 0.70 7.75", "C 1.21 0.70 7.74", "C 7.55 2.87 7.74", "C 6.26 5.10 7.74", "C -1.23 5.10 7.73", "C 5.02 2.90 7.72", "C -2.51 7.27 7.72", "C 0.01 2.90 7.72", "C 2.52 7.26 7.68", "C 3.77 5.10 7.67", "C 6.30 0.71 7.67", "C 1.26 5.10 7.66", "C 0.02 7.26 7.66", "C 5.03 7.26 7.59", "C 8.80 0.73 7.58", "C 2.51 1.45 7.35", "C 6.28 3.63 7.28", "C -2.52 5.81 7.28", "C -1.25 3.63 7.28", "C 3.78 7.99 7.23", "C 3.77 3.64 7.22", "C 5.04 1.45 7.22", "C -3.78 7.98 7.22", "C -0.01 1.45 7.22", "C 1.25 3.64 7.22", "C -1.25 7.98 7.22", "C 5.02 5.82 7.19", "C 7.55 1.44 7.19", "C 2.52 5.81 7.19", "C 1.26 7.99 7.19", "C 0.01 5.81 7.18", "C 2.51 1.45 5.70", "C 6.29 3.63 5.69", "C -2.51 5.80 5.69", "C -1.26 3.63 5.69", "C 3.77 3.63 5.67", "C 5.02 1.45 5.67", "C -1.26 7.99 5.67", "C 1.26 3.63 5.67", "C -3.77 7.99 5.66", "C 0.01 1.45 5.66", "C 0.00 5.81 5.65", "C 5.03 5.80 5.65", "C 2.52 5.82 5.65", "C 1.26 7.98 5.65", "C 7.54 1.46 5.65", "C 3.77 7.99 5.65", "C 7.55 4.36 5.17", "C 3.77 2.18 5.17", "C 2.52 0.00 5.16", "C 1.26 2.18 5.16", "C 5.03 4.35 5.16", "C 6.29 2.18 5.16", "C -1.26 6.53 5.16", "C 0.00 4.35 5.16", "C -3.77 6.53 5.16", "C -1.26 2.18 5.16", "C 2.52 4.36 5.15", "C 5.03 0.00 5.15", "C 0.00 0.00 5.15", "C 3.77 6.53 5.14", "C 7.55 0.00 5.14", "C 1.26 6.54 5.14"]}, "run_times": ["r²SCAN+rVV10 relaxation of the starting surface in our DFT code, with other functionals' single points (128 atoms): 671 s on 16 vCPUs (AMD EPYC 9755).", "r²SCAN+rVV10 relaxations of a gas in our DFT code, with other functionals' single points, 7 runs (2 to 5 atoms): 29 to 1,543 s each on 8 vCPUs (AMD EPYC, AMD EPYC 9755).", "relaxations with the treatment undone, on the learned potential PET-MAD-S (1.6): 176 s on 16 vCPUs (AMD EPYC 9755).", "r²SCAN+rVV10 relaxations of the surfaces that products leave behind, in our DFT code, with other functionals' single points, 2 runs (126 atoms): 3,069 to 10,241 s each on 16 vCPUs (Intel Xeon 6975P-C).", "HSE06 single points in our DFT code, from r²SCAN+rVV10's states, 2 runs (126 to 128 atoms): 67 to 106 s each on one H100.", "basin hopping on the learned potentials PET-MAD-XS and PET-MAD-S (1.6), 3 runs (128 atoms): 2,068 to 4,042 s each on 16 vCPUs (AMD EPYC).", "r²SCAN+rVV10 relaxations of a coverage's candidates in our DFT code, with other functionals' single points, 2 runs (128 atoms): 2,214 to 3,786 s each on 16 vCPUs (AMD EPYC 9755, Intel Xeon 6975P-C).", "relaxations with a learned potential, and not DFT, 2 runs (128 atoms): 1 to 4 s each on one shared H100."]}